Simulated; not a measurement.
{"formula": "BaZnAm2S5", "space_group": "I4/mcm", "property": "band gap", "method": {"name": "HSE06, without phonons or spin–orbit coupling", "program": "our DFT code", "known_error": "We have no test on such magnets, and in our tests on four magnetic dioxides of actinides HSE06 missed the measured gap by 0.3 eV on average."}, "notes": ["With americium this gap may depend on the code: in our one test, of its diiodide, VASP's was 0.4 eV narrower than our DFT code's.", "HSE06 with spin–orbit coupling isn't set up here for magnets.", "Spin–orbit coupling, which is left out, splits a partly filled f shell, and may change this gap markedly.", "Coordinates of k are in the reciprocal axes of the conventional cell.", "The remaining notes are on the crystal's structure and ground state.", "Nearly all the compounds of Am from which the hull is built are copies of like elements' compounds, so a missing competing phase is likelier than usual.", "A partly filled 5f shell has several states in r²SCAN, and a calculation can end in one that is up to 0.1 eV per atom above the lowest, with another gap and another ranking of the magnetic orders. In our tests against measurement, r²SCAN bound trivalent americium too weakly, by about 0.8 eV for each Am atom, and tetravalent by 0.4. So it can make americium divalent where it really isn't.", "The ground state's moments on americium are the spins alone, without the orbital moments that spin–orbit coupling brings. In trivalent americium, the usual kind, the orbital moment cancels the spin, so americium may really have no moment.", "r²SCAN puts the filled 5f levels of americium too high and the empty ones too low, which can close a gap, and then makes its magnetic order unreliable.", "r²SCAN can give a metal moments that are too large, or that the real one lacks, and can choose the wrong order."], "caution": "Some of these results are doubtful; see the notes after them.", "values": {"band_gap_eV": 1.26, "gap_type": "direct", "valence_top_at": "zone-boundary point k = (0, 0, 1)", "conduction_bottom_at": "zone-boundary point k = (0, 0, 1)", "least_direct_gap_eV": 1.26, "band_gap_with_spin_orbit_eV": null}, "structure": {"cell": {"a": 7.779, "c": 13.682}, "sites": [["Ba", "4a", 0, 0, 0.25], ["Zn", "4b", 0, 0.5, 0.25], ["Am", "8h", 0.1641, 0.6641, 0], ["S", "4c", 0, 0, 0], ["S", "16l", 0.1509, 0.6509, 0.3654]], "relaxed_in": "r²SCAN", "starting_structure": "a guess, made by putting other elements into another crystal's structure, with its cell estimated from like compounds, by learned potentials and a fit to DFT's volumes"}, "ground_state": {"method": "r²SCAN", "program": "our DFT code", "energy_above_hull_meV_per_atom": 44, "band_gap_eV": 0.0, "band_gap_with_spin_orbit_eV": 0.0, "magnetic_order": "ferromagnetic"}, "notes_on_the_results": {"notes": ["Both edges belong to the majority spin.", "HSE06's state is the lower of two that were found with the d or f orbitals filled differently, by 8 meV per atom.", "The structure was relaxed as a metal's, since r²SCAN leaves it no gap.", "The remaining notes are on the crystal's structure and ground state.", "Spin–orbit coupling takes the ground state's density of states at the Fermi level from 0.62 to 0.92 per eV per atom. So large a change may come from a sharp peak, and is then unreliable."]}, "run_times": {"this_property": ["Our DFT code, HSE06 single point with band energies (18 atoms, 75 k-points, bands at 8 k-points, spin-polarised): 33 min on 16 vCPUs (Intel Xeon).", "Our DFT code, HSE06 single point with band energies (18 atoms, 75 k-points, bands at 8 k-points, spin-polarised): 14 min on 32 vCPUs (Intel Xeon).", "Our DFT code, PBEsol+U single point, 3 runs (18 atoms, 2×2×2 k-mesh, spin-polarised): 28 s to 2.0 min each on 4 vCPUs (Intel Xeon), summing to 3.4 min.", "Our DFT code, PBEsol+U search for the lowest filling of the orbitals (18 atoms, 2×2×2 k-mesh, spin-polarised, light settings): 8.6 min on 4 vCPUs (Intel Xeon).", "Together these used 17 vCPU-hours."]}}